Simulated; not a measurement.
{"formula": "AcAg2F6", "space_group": "C2/m", "property": "orbital make-up of the electronic states", "method": {"name": "r²SCAN, with Löwdin's projections of the states", "program": "our DFT code", "known_error": "In our tests on 61 crystals, our DFT code and VASP agreed within 0.05 eV on a centre and 1 point on a share nine times in ten, but another choice of orbitals often changes a share by 10 to 60% of itself, and typically moves a centre by 0.1 eV, or by 0.3 for an early metal's d and 0.7 for a metal's p."}, "notes": ["Our DFT code projects the states on free atoms' orbitals, made orthogonal by Löwdin's method, and our own script averages over energy, so counts and shares are approximate.", "A shell's centre is the mean energy of the middle 80% of its filled states, over all its element's atoms, and its marks are the means around their 10% and 90% points. Its count includes its share of the bonds, so a formally empty shell has one too.", "What a shell has below the lowest energy that is counted, as in the 2s bands of N, O and F, is left out, so its count can be short.", "Energies are from the Fermi level, and states are counted down to −12 eV. A shell may have gaps between its marks, so its centre is a mean and needn't be a level. Weight in a distant band can pull a mark far out, and the centre too.", "Densities of states are of both spins, and are converged to about 5%, except beside narrow peaks and in dips. Those at the Fermi level are averaged over about 0.1 eV, so beside a steep edge they take in its tail.", "The rest of the states lies in shells that aren't named, such as most elements' outer s, or in no orbital, as between the atoms. Most metals' empty p shells aren't projected on, so their neighbours' counts and shares take in part of that weight.", "The d shell of Ac is wide enough to take in part of the neighbours' states, so its weight in the filled states and at the Fermi level can be too high.", "The f shell of Ac is empty in the free atom, so its count is mixed in from other states, and its weight in the filled states and at the Fermi level depends much on the projection.", "The values leave out spin–orbit coupling.", "The remaining notes are on the crystal's structure and ground state.", "Without a U, r²SCAN can turn an insulating oxide or halide with moments into a metal.", "r²SCAN can give a metal moments that are too large, or that the real one lacks, and can choose the wrong order."], "values": {"filled_shells": {"Ag 4d": {"electrons_per_atom": 9.6, "centre_eV": -2.25, "lower_mark_eV": -4.7, "upper_mark_eV": -0.8}, "Ac 6d": {"electrons_per_atom": 0.8, "centre_eV": -4.3, "lower_mark_eV": -5.4, "upper_mark_eV": -2.2}, "Ac 5f": {"electrons_per_atom": 0.3, "centre_eV": -3.94, "lower_mark_eV": -5.3, "upper_mark_eV": -2.2}, "F 2p": {"electrons_per_atom": 5.6, "centre_eV": -3.69, "lower_mark_eV": -5.1, "upper_mark_eV": -1.8}}, "states_at_the_fermi_level_per_eV_per_atom": 0.32, "mean_states_per_eV_per_atom_in_ranges_from_the_fermi_level": {"−1.5 to 0 eV": 0.57, "−0.3 to 0 eV": 0.26, "0 to 0.3 eV": 0.34, "0 to 1.5 eV": 0.074}, "shares_at_the_fermi_level_percent": {"Ag 4d": 65, "F 2p": 31, "Ac 6d": 1, "the rest": 3}, "states_at_the_fermi_level_per_eV_per_atom_of_its_element": {"Ag 4d": 0.94, "Ac 6d": 0.019, "Ac 5f": 0.009, "F 2p": 0.15}}, "structure": {"cell": {"a": 13.805, "b": 4.573, "c": 4.615, "beta": 104.61}, "sites": [["Ag", "4i", 0.2517, 0, 0.7008], ["Ac", "2a", 0, 0, 0], ["F", "4i", 0.0918, 0, 0.5754], ["F", "4i", 0.2005, 0, 0.1519], ["F", "4i", 0.4118, 0, 0.8511]], "relaxed_in": "r²SCAN", "starting_structure": "a calculated one from the Alexandria database"}, "ground_state": {"method": "r²SCAN", "program": "our DFT code", "energy_above_hull_meV_per_atom": 66, "magnetic_order": "ferromagnetic"}, "notes_on_the_results": {"notes": ["Within 1.5 eV of the Fermi level the density of states, per eV and atom and averaged over about 0.1 eV, is highest (0.93) at −0.90 eV. It stays above half of that from −2.18 to −0.53 eV, which reaches beyond those 1.5 eV. Within 1.5 eV of the Fermi level it is lowest (0.000) at the upper end of that range."]}, "run_times": {"this_property": ["Our DFT code, r²SCAN single point with density of states (9 atoms, 8×8×8 k-mesh, 15×15×15 k-mesh for the density of states, spin-polarised): 2.4 min on 16 vCPUs (Intel Xeon)."]}}